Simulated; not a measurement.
{"formula": "CoCr2Se4", "space_group": "C2/m", "property": "Bader charges", "method": {"name": "r²SCAN, with Bader's analysis of the density", "program": "our DFT code", "known_error": "In our tests on over 100 crystals, our DFT code's and VASP's mean charges of an element differed by 0.01 e in the median, and by about 0.3 e at most, in perchlorates, where our DFT code's match a calculation with all the electrons."}, "notes": ["Sites are numbered by element in the order of the structure's list, and are given only where an element's atoms differ by 0.05 e or more.", "A Bader charge is not an oxidation state: in a salt it's usually smaller, and in an alloy it also counts how the atoms share the space.", "Our own script averages the atoms' charges, and gives any maximum of the density on a bond between two like atoms of a non-metal or metalloid to those atoms.", "The remaining notes are on the crystal's structure and ground state.", "A real form can lie above another if it is made at high pressure or temperature. DFT can also misrank two forms, as r²SCAN puts rutile above anatase, and hcp Co above bcc.", "r²SCAN's large moments can open a gap in a chalcogenide or pnictide of Fe, Co or Ni that is really a metal, as FeSe is, though a real gap may also be over twice as wide.", "r²SCAN can choose the wrong magnetic order, or give one to a crystal that really has none."], "caution": "The crystal's structure or ground state is in some doubt; see the notes after the results.", "values": {"mean_charges_e": {"Co": 0.85, "Cr": 1.24, "Se": -0.83}, "charges_of_unlike_sites_e": {"Se1": -0.8, "Se2": -0.86}, "mean_basin_volumes_Å3": {"Co": 11.4, "Cr": 10.5, "Se": 25.1}}, "structure": {"cell": {"a": 13.138, "b": 3.648, "c": 6.288, "beta": 118.11}, "sites": [["Co", "2a", 0, 0, 0], ["Cr", "4i", 0.2562, 0, 0.2748], ["Se", "4i", 0.1212, 0, 0.4527], ["Se", "4i", 0.3663, 0, 0.0283]], "relaxed_in": "r²SCAN", "starting_structure": "a calculated one from the Materials Project"}, "ground_state": {"method": "r²SCAN", "program": "our DFT code", "energy_above_hull_meV_per_atom": 35, "magnetic_order": "antiferromagnetic"}, "notes_on_the_results": {"notes": ["The remaining notes are on the crystal's structure and ground state.", "The crystal lies 35 meV per atom above another structure of this formula, one from our own calculations in space group Fd-3m."]}, "run_times": {"this_property": ["Our DFT code, r²SCAN single point with Bader charges (14 atoms, 180 k-points, spin-polarised): 31 s on 16 vCPUs (AMD EPYC)."]}}